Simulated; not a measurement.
{"title": "The residual resistivity of IrAl (CsCl type) with vacancies on sites of Al, 2.8 for each 100 of all its sites, which is 6% of its Al sites", "composition, at.%": {"Ir": 51.5, "Al": 48.5}, "the perfect crystal": "IrAl (CsCl type), Pm-3m (221)", "series": ["The residual resistivity of IrAl (CsCl type) with vacancies on sites of Al", "The residual resistivity of IrAl (CsCl type) with defects, about 3 for each 100 of all the crystal's sites", "The residual resistivity of aluminides with vacancies on sites of Al, about 3 for each 100 of all the crystal's sites"], "method": "The Kubo–Greenwood formula, summed by our own script on the levels and velocities of plane-wave PAW DFT in VASP 6.6.1, in r²SCAN, PBEsol and LDA, all on structures that PBEsol relaxed at 400 eV on 2×2×2 k-points. Each method has one self-consistent run on each cell, on 8 other inequivalent k-points, at 400 eV, with a Gaussian smearing of 0.1 eV and the PBE PAW datasets Al and Ir. The runs have no spin, and no moments were tried. A periodic cell conducts perfectly by itself, so each one's conductivity, as a mean over directions, was summed with an added scattering rate η of 0.1 to 0.5 eV (a Lorentzian's half width), and fitted to 1/(ρ + aη) + cη. The result is the cells' mean ρ, and the extrapolation is our own. The atoms are at rest, so it leaves out phonons, as well as grain boundaries, surfaces, spin–orbit coupling and localisation beyond the cell.", "structures found by": "Three supercells of different shapes each had 106 Ir and 106 Al sites. In each, 6 random Al atoms were taken out. Each cell was shaken and relaxed on the learned potential PET-MAD, and PBEsol then relaxed its atoms and its cell. The disorder is frozen in, and wasn't annealed. We didn't calculate whether the crystal would hold so much, or would hold it in this form, so a real film may instead have other defects, clusters or a second phase.", "our tests": "We compared about 680 of our results with about 3 defects for each 100 sites, in PBEsol, with the dilute limit by another method and program, which they needn't match exactly. In hosts with ample carriers, about 530 defects with no spin gave a median of 0.99 times that limit, with four fifths between 0.78 and 1.22 times, and all between 0.3 and 2.5. Another 70 weak scatterers, whose limit is under 5 µΩ·cm, gave 0.8 to 2.3 times, and 34 that were run with spin 0.2 to 1.9. In semimetals and other hosts with few carriers, 46 gave 0.1 to 3.3 times. That leaves out the cases that we call unresolved and ten whose guests lay in another place, and no larger amount was compared. The functionals share these errors, so their spread is no bound on them.", "lab check": "This method narrowly passed its lab check on crystals. r²SCAN (or PBEsol, for three with moments) was off by a factor of 1.32 on average, where our limit for passing is 1.35, against the measured residual resistivities of 21 crystals with 2 to 26% of vacancies or solutes. It gave 0.6 to 1.3 times the measured value, but 3.5 times for one nitride whose perfect crystal is unstable. It put in the right order all ten pairs that differ only in amount, and whose measured values differ by over 20%. None had interstitials or exchanged atoms, and none was of NiAl, TiN, Ru, Mo, Rh or Ir.", "doubts": ["The perfect crystal should give zero, but gives 1.2 µΩ·cm in r²SCAN, 2.0 µΩ·cm in PBEsol and 2.2 µΩ·cm in LDA, as the fit can take low transitions between a crystal's own bands for scattering. This value may be too high by about as much.", "Spin–orbit coupling, which these values lack, raised the resistivity of a lone defect of their sort by 20% in our other runs.", "Some of these results are doubtful; see the notes after them."], "the methods' range, as % of their mean": 10, "the first cell": {"vectors, Å": [[-0.002, -11.911, 5.95], [2.977, -5.958, -11.906], [14.867, 2.979, 2.972]], "atoms, Å": [["Al", 4.54, -10.31, -7.38], ["Al", 4.48, -16.42, -4.45], ["Al", 4.49, -13.41, -4.46], ["Al", 4.47, -13.4, -1.5], ["Al", 4.55, -10.4, -4.49], ["Al", 4.51, -10.39, -1.55], ["Al", 4.48, -10.42, 1.48], ["Al", 4.52, -10.44, 4.46], ["Al", 4.51, -7.44, -4.54], ["Al", 4.49, -7.45, -1.56], ["Al", 4.48, -7.45, 1.51], ["Al", 4.48, -7.46, 4.49], ["Al", 4.48, -4.56, -7.41], ["Al", 4.42, -4.49, -4.49], ["Al", 4.48, -4.49, -1.53], ["Al", 4.45, -4.45, 1.51], ["Al", 7.43, -10.4, -7.35], ["Al", 4.48, -13.39, 1.48], ["Al", 4.46, -1.51, -1.52], ["Al", 4.5, -1.46, 1.5], ["Al", 7.44, -16.42, -4.44], ["Al", 7.47, -13.42, -4.46], ["Al", 7.44, -13.41, -1.51], ["Al", 7.43, -10.41, -1.59], ["Al", 7.42, -10.42, 1.54], ["Al", 7.4, -7.44, -7.37], ["Al", 7.42, -7.45, -1.57], ["Al", 7.42, -7.45, 1.51], ["Al", 7.4, -7.48, 4.5], ["Al", 10.38, -13.43, -4.46], ["Al", 7.48, -4.5, -7.43], ["Al", 7.42, -4.54, -4.51], ["Al", 7.42, -4.48, -1.51], ["Al", 7.42, -4.46, 1.5], ["Al", 10.36, -10.39, -7.38], ["Al", 7.45, -13.41, 1.46], ["Al", 7.42, -1.44, -1.5], ["Al", 7.42, -1.47, 1.5], ["Al", 10.37, -7.41, -7.39], ["Al", 10.39, -4.48, -10.41], ["Al", 10.37, -13.43, -1.51], ["Al", 10.33, -10.41, -4.47], ["Al", 10.35, -10.39, -1.54], ["Al", 10.38, -10.42, 1.49], ["Al", 10.33, -10.42, 4.46], ["Al", 10.33, -7.43, -4.48], ["Al", 10.35, -7.47, -1.53], ["Al", 10.37, -7.46, 1.51], ["Al", 10.38, -7.46, 4.47], ["Al", 13.33, -13.45, -4.47], ["Al", 10.38, -4.47, -4.53], ["Al", 10.37, -4.49, -1.51], ["Al", 10.39, -4.46, 1.5], ["Al", 10.4, -4.46, 4.47], ["Al", 10.37, -1.47, -4.47], ["Al", 10.37, -1.48, -1.49], ["Al", 10.35, -1.44, 1.5], ["Al", 13.37, -7.42, -7.43], ["Al", 10.37, 1.48, 1.49], ["Al", 13.36, -13.42, -1.5], ["Al", 13.38, -10.43, -4.47], ["Al", 13.37, -10.43, -1.5], ["Al", 13.39, -10.45, 1.49], ["Al", 13.39, -10.44, 4.45], ["Al", 13.36, -7.41, -4.48], ["Al", 13.37, -7.44, -1.5], ["Al", 13.37, -7.44, 1.48], ["Al", 13.38, -7.44, 4.46], ["Al", 13.38, -7.46, 7.43], ["Al", 13.32, -4.46, -7.43], ["Al", 13.37, -4.44, -4.46], ["Al", 13.37, -4.45, -1.49], ["Al", 13.39, -4.44, 1.46], ["Al", 13.39, -4.45, 4.47], ["Al", 16.37, -10.42, -4.46], ["Al", 13.36, -1.51, -4.48], ["Al", 13.43, -1.49, -1.5], ["Al", 13.39, -1.48, 1.47], ["Al", 13.41, -1.46, 4.49], ["Al", 13.41, 1.46, 1.46], ["Al", 16.38, -4.47, -7.43], ["Al", 16.38, -13.43, -1.48], ["Al", 16.37, -10.43, -1.5], ["Al", 16.37, -10.44, 1.48], ["Al", 1.5, -13.47, 1.46], ["Al", 16.39, -7.42, -4.46], ["Al", 16.38, -7.42, -1.52], ["Al", 1.5, -10.41, -1.5], ["Al", 1.5, -10.42, 1.47], ["Al", 1.5, -10.43, 4.46], ["Al", 16.42, -4.45, -4.45], ["Al", 16.36, -4.4, -1.51], ["Al", 1.5, -7.42, -1.51], ["Al", 1.51, -7.43, 1.49], ["Al", 4.5, -13.38, -7.41], ["Al", 16.38, -1.51, -4.4], ["Al", 1.51, -4.47, -1.56], ["Al", 1.52, -4.45, 1.51], ["Al", 1.51, -1.51, -1.52], ["Al", 4.49, -7.45, -10.36], ["Ir", 3.0, -11.91, -8.91], ["Ir", 0.01, -0.02, -0.02], ["Ir", 2.98, -14.91, -5.96], ["Ir", 2.98, -14.9, -2.99], ["Ir", 2.99, -11.92, -5.95], ["Ir", 2.97, -11.91, -2.99], ["Ir", 2.99, -11.89, -0.02], ["Ir", 2.97, -11.9, 2.95], ["Ir", 3.0, -8.94, -8.92], ["Ir", 2.97, -8.93, -5.94], ["Ir", 2.96, -8.93, -2.99], ["Ir", 2.99, -8.92, -0.01], ["Ir", 2.97, -8.94, 2.98], ["Ir", 2.98, -5.96, -8.93], ["Ir", 2.97, -5.96, -5.95], ["Ir", 2.97, -5.96, -2.99], ["Ir", 2.99, -5.95, 0.01], ["Ir", 2.99, -5.96, 2.99], ["Ir", 3.0, -2.97, -5.97], ["Ir", 2.99, -2.98, -3.0], ["Ir", 2.99, -2.98, -0.02], ["Ir", 2.97, -0.02, -0.03], ["Ir", 5.95, -14.94, -5.95], ["Ir", 5.94, -14.92, -2.97], ["Ir", 5.97, -11.95, -5.94], ["Ir", 5.96, -11.94, -3.0], ["Ir", 5.96, -11.89, -0.02], ["Ir", 5.94, -11.91, 2.96], ["Ir", 5.98, -8.92, -8.94], ["Ir", 6.0, -8.91, -5.91], ["Ir", 5.97, -8.92, -3.02], ["Ir", 5.96, -8.93, 0.0], ["Ir", 5.94, -8.93, 2.99], ["Ir", 5.94, -8.98, 5.95], ["Ir", 5.96, -5.98, -8.93], ["Ir", 5.95, -5.97, -5.96], ["Ir", 5.95, -5.95, -3.0], ["Ir", 5.94, -5.96, 0.01], ["Ir", 5.94, -5.94, 2.99], ["Ir", 5.95, -2.97, -5.97], ["Ir", 5.97, -2.98, -3.0], ["Ir", 5.95, -2.99, -0.02], ["Ir", 5.95, -2.98, 2.97], ["Ir", 5.95, -0.01, -0.02], ["Ir", 8.92, -14.93, -2.97], ["Ir", 8.92, -11.93, -5.94], ["Ir", 8.92, -11.92, -2.99], ["Ir", 8.91, -11.87, -0.02], ["Ir", 8.9, -11.9, 2.97], ["Ir", 8.9, -8.92, -5.92], ["Ir", 8.9, -8.92, -3.01], ["Ir", 8.89, -8.93, 0.0], ["Ir", 8.91, -8.93, 2.99], ["Ir", 8.9, -8.95, 5.95], ["Ir", 8.94, -5.97, -8.91], ["Ir", 8.93, -5.95, -5.95], ["Ir", 8.91, -5.94, -2.98], ["Ir", 8.9, -5.96, 0.02], ["Ir", 8.9, -5.94, 3.0], ["Ir", 8.91, -2.96, -5.95], ["Ir", 8.9, -2.98, -2.97], ["Ir", 8.9, -2.99, 0.0], ["Ir", 8.91, -2.98, 3.0], ["Ir", 8.9, 0.0, -0.01], ["Ir", 11.88, -14.9, -2.96], ["Ir", 11.89, -11.9, -5.94], ["Ir", 11.89, -11.9, -2.98], ["Ir", 11.87, -11.89, -0.02], ["Ir", 11.88, -11.91, 2.97], ["Ir", 11.92, -8.93, -5.94], ["Ir", 11.91, -8.92, -2.99], ["Ir", 11.88, -8.93, -0.01], ["Ir", 11.9, -8.94, 2.98], ["Ir", 11.9, -8.95, 5.94], ["Ir", 11.88, -5.95, -8.9], ["Ir", 11.9, -5.95, -5.94], ["Ir", 11.88, -5.95, -2.97], ["Ir", 11.87, -5.96, 0.0], ["Ir", 11.89, -5.95, 2.98], ["Ir", 11.89, -5.96, 5.95], ["Ir", 11.87, -2.96, -5.95], ["Ir", 11.86, -2.97, -2.96], ["Ir", 11.86, -2.96, 0.0], ["Ir", 11.89, -2.96, 2.98], ["Ir", 11.88, 0.0, -0.01], ["Ir", 11.91, 0.01, 2.98], ["Ir", 14.88, -14.91, -2.99], ["Ir", 14.87, -11.93, -2.99], ["Ir", 14.87, -11.93, -0.03], ["Ir", 14.86, -11.92, 2.95], ["Ir", 14.89, -8.92, -5.95], ["Ir", 14.88, -8.93, -2.99], ["Ir", 14.87, -8.94, -0.01], ["Ir", 14.88, -8.92, 2.96], ["Ir", 14.88, -8.93, 5.92], ["Ir", 14.88, -5.94, -5.95], ["Ir", 14.85, -5.95, -2.98], ["Ir", 14.86, -5.96, -0.01], ["Ir", 14.87, -5.94, 2.97], ["Ir", 14.87, -5.95, 5.95], ["Ir", 14.87, -2.98, -5.97], ["Ir", 14.84, -2.98, -2.99], ["Ir", 14.86, -2.98, -0.01], ["Ir", 14.88, -2.96, 2.98], ["Ir", 14.87, -0.01, -0.02], ["Ir", 14.89, -0.01, 2.97]]}, "notes_on_the_results": {"doubts": ["In r²SCAN, PBEsol and LDA the cells differ so much that the value is over 15% unsure.", "In r²SCAN, PBEsol and LDA a higher range of η moves the value by over 20%.", "In r²SCAN, PBEsol and LDA the cells have so few levels near the Fermi level that the extrapolation is doubtful."]}, "run_times": ["relaxations with the learned potential PET-MAD, and not DFT, 4 runs (206 to 212 atoms): 23 to 33 s each on 4 vCPUs (AMD EPYC, Intel Xeon).", "PBEsol relaxation, in VASP, 4 runs (206 to 212 atoms): 659 to 992 s each on 32 vCPUs (AMD EPYC).", "r²SCAN single point with optical matrix elements, in VASP, 6 runs (206 to 212 atoms): 1,702 to 13,264 s each on 32 vCPUs (AMD EPYC, Intel Xeon).", "PBEsol single point with optical matrix elements, in VASP, 6 runs (206 to 212 atoms): 1,143 to 1,975 s each on 32 vCPUs (AMD EPYC).", "LDA single point with optical matrix elements, in VASP, 6 runs (206 to 212 atoms): 776 to 1,995 s each on 32 vCPUs (AMD EPYC, Intel Xeon)."]}